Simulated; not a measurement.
{"formula": "Tl2Sb2OF10", "space_group": "P2/c", "property": "Mössbauer parameters", "of": {"nucleus": "121Sb"}, "method": {"name": "r²SCAN", "program": "dft", "known_error": "In our tests its isomer shifts missed 16 measured ones by 0.5 mm/s on average, and its quadrupole couplings missed 83 measured ones of various elements, three of them Sb's, by 10% in the median."}, "notes": ["The parameters are for atoms at rest. Velocities are for the γ ray of 37.13 keV. The coupling is eQVzz, for the ground level's tabulated quadrupole moment Q of −543 mb (Stone, IAEA, INDC(NDS)-0833, 2021).", "The isomer shift is against InSb, from the density at the nucleus by a straight line that is fitted to the measured shifts of 16 sites. In our tests that line put InSb itself at +0.47 mm/s, and not at zero. How well it ranks similar crystals hasn't been tested.", "Spin–orbit coupling is left out, which can move the gradients at and beside Tl and Sb. In our tests it moved some heavy elements' by next to nothing, and Bi's in Bi₂Se₃ by over half.", "The remaining notes are on the crystal's structure and ground state.", "The gap of a halide in r²SCAN is typically 25 to 35% too narrow, by our tests."], "structure": {"cell": {"a": 7.236, "b": 5.117, "c": 13.301, "beta": 100.45}, "sites": [["Tl", "4g", 0.2611, 0.0845, 0.0954], ["Sb", "4g", 0.2133, 0.4791, 0.8373], ["O", "2e", 0, 0.3642, 0.25], ["F", "4g", 0.0784, 0.1743, 0.864], ["F", "4g", 0.1506, 0.363, 0.4568], ["F", "4g", 0.2957, 0.3287, 0.7217], ["F", "4g", 0.3618, 0.221, 0.3204], ["F", "4g", 0.4266, 0.3241, 0.9211]], "relaxed_in": "r²SCAN", "starting_structure": "a guess, made by putting other elements into another crystal's structure, and relaxing or resizing it with learned potentials"}, "values": {"sites": {"Sb": {"isomer_shift_mm_per_s": 9.58, "quadrupole_coupling_mm_per_s": 2.94, "Vzz_1e21_V_per_m2": -6.7, "asymmetry": 0.36, "Vzz_axis": "along its bonds to F and O"}}}, "ground_state": {"method": "r²SCAN", "program": "dft", "energy_above_hull_meV_per_atom": 0, "magnetic_order": "none"}, "notes_on_the_results": {"notes": ["By Löwdin's projections, Sb's valence shell holds 0.90 s and 1.52 p electrons, of which the p orbital along the axis of Vzz holds 0.53 electrons, and the two across it 0.49 each on average. These counts move charge from anions to cations, so they compare only between sites with like neighbours, and to about 0.03 electron. In our tests an imbalance of under 0.2 electron followed the gradient poorly. In a few test crystals an s electron was worth about −19 mm/s of shift, and a p electron +1."]}, "run_times": {"this_property": ["r²SCAN single point with electric field gradients (30 atoms, 80 k-points): 12 s on 16 vCPUs (Intel Xeon).", "r²SCAN single point (30 atoms, 80 k-points): 20 s on 16 vCPUs (Intel Xeon).", "Together these used 8.5 vCPU-minutes."]}}